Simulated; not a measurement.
{"title": "Selective deposition: a molecule's loss from a full layer of SiMe₂(nOct)(NMe₂) [(dimethylamino)dimethyl(octyl)silane] on bare Cu(111), by H₂O [water]", "notation": "A star marks what is bound to the surface. Where an atom or a bond is called the face's, it may be the layer's.", "scope": "Only a few sorts of loss were searched, and “the by-product” is whatever leaves the layer. The co-reactant has to react within the layer. Any that splits elsewhere on the metal and diffuses in is left out. No other isomer of what leaves was searched.", "series": [{"series": "Selective deposition: a molecule's loss from a layer of SiMe₂(nOct)(NMe₂) [(dimethylamino)dimethyl(octyl)silane] on each surface, by H₂O [water]", "what_changes": "the surface"}, {"series": "Selective deposition: a molecule's loss from a layer of each inhibitor on bare Cu(111), by H₂O [water]", "what_changes": "the inhibitor"}, {"series": "Selective deposition: a molecule's loss from a layer of SiMe₂(nOct)(NMe₂) [(dimethylamino)dimethyl(octyl)silane] on bare Cu(111), by each co-reactant", "what_changes": "the co-reactant"}], "method": {"slab": "The slab was cut from the bulk crystal, with 4 atomic layers. The lowest 2 are held at the bulk's places. Its pattern was then repeated in a wider cell. It carries a layer of SiC₁₂H₂₈N from SiMe₂(nOct)(NMe₂), held by C–Cu and N–Cu bonds (SiMe₂(nOct)(NMe₂) → SiC₁₂H₂₈N* + ½ H₂), with 2 in the cell, or 1.3 per nm². Learned potentials proposed that packing, and it's full by our own criterion. For each sort of loss up to three molecules were tried, from the half that the potential finds better held (or the nearest pairs, for a disulfide), and the easiest is given. A weaker one may go sooner, and the last ones later. For this record DFT relaxed all but the 54 held atoms of the slab's 192 (Cu₁₀₈Si₂C₂₄H₅₆N₂), in a periodic cell of 13.08 by 13.08 Å at 120° (1.48 nm²) that is 30 Å high.", "dft": "Plane-wave PAW DFT, with a cutoff of 540 eV (around which the plane waves fade out), a 2×2 mesh of k-points shifted from Γ by 0.5 and 0.5 of a step, Gaussian smearing of 0.2 eV and a dipole correction. Each gas is one molecule in a box, at the same cutoff. Structures were converged on r²SCAN+rVV10's own forces, to 0.03 eV/Å unless a doubt says otherwise, by our optimiser, in which a learned potential only chooses the next point. Each energy is then a single point with a search for lower electronic states, magnetic ones included. The values in optB88-vdW, rev-vdW-DF2 and RPBE are such single points on r²SCAN+rVV10's structures, and not those methods' own minima or saddles. RPBE has no dispersion term, so can put a state that dispersion binds, as it does a large adsorbed molecule, far too high.", "search_for_poses": "The bound state is the lowest unreacted one that the searches for reactions met, so only places near the reacting sites were tried.", "search_for_reactions": "The sorts of reaction were chosen by rule, from the molecule's groups and the face's sites. Each was searched with the potential PET-MAD (PET-MAD-S 1.6, learned from r²SCAN without spin), with D3(BJ) added, from many docked starts at a few sites of each kind, by climbing from half-made bonds and by driving them. DFT followed the likeliest paths of the likeliest sorts, going by their tops and by how firmly their products are held. A product is its own path's, and a lower one may lie at another site. A saddle has a negative curvature in DFT, and was followed down on both sides. No barrier was searched for between the gas, the bound state and a path's own start. A lower path, or another reaction altogether, may exist.", "warnings": "The optimiser's points go through the program's interface for dynamics, which can warn of a trajectory's energy whenever the search jumps to an unrelated structure. A real change of electronic state at a given structure shows against its single point, and is then listed as a doubt.", "states": "All of these are r²SCAN+rVV10's, unless a key names another method. An atom's number is its place in the cell, and a bonded neighbour is any atom within about 1.3 times the sum of the covalent radii, which at a saddle can be a mere contact. Energies count from the surface before the step, with any arriving gas far away. An imaginary wavenumber is from DFT's curvature along a direction that the optimiser's model gave, so its size is a lower limit. Where a molecule has no bound empty level, its LUMO is a state of its box. A d band's centre is taken from 10 eV below the Fermi level to 5 eV above. The dipole is the whole cell's, and is positive where its positive end is on top. Lists of vibrations hold the other atoms still, and so can give a smaller imaginary one. Positions are those of the molecule and the atoms that hold it, with the vacuum along +z."}, "known_errors": ["This method's transition states missed our check against measurements: r²SCAN+rVV10 put 18 of 19, mostly of small molecules on silicon and metals, lower against the gas than experiments do, and was off by 0.38 eV on average (76% of their mean size, or 3.7 decades in a rate at 250 °C), and rev-vdW-DF2 by 0.30 eV (59%). A second check judged r²SCAN+rVV10's mean errors by pass marks that we fixed beforehand. Its measurements are mostly of small molecules, and its desorptions mostly of weakly bound ones, near 200 K. The 55 free-energy barriers to desorption from metals were 22% off, mostly too high, which passes, but is no better than guessing one value for all (rev-vdW-DF2 was 30% off, mostly too low, and misses). Without Au and Ag r²SCAN+rVV10's error is 32%, which would miss. The 31 on bare oxides and graphite were 18% off, which passes (rev-vdW-DF2 was 29% off, and misses). The 20 prefactors of desorption were 1.5 decades off, mostly too high, which only just passes, but is no better than guessing one value for all. The 16 free-energy barriers to a first reaction on metals were 26% off, mostly too low, which misses (rev-vdW-DF2 was 26% off, mostly too low, and misses). The 14 free-energy barriers to a layer's decomposition on metals were 51% off, mostly too high, which misses, and is no better than guessing one value for all (rev-vdW-DF2 was 50% off, and misses). The worst was four times too high, in a perfect layer that left its fragments no free site, and 3 more layers gave no value. The 10 chances that a precursor reacts at a collision were 4.2 decades off, too high in 8, which misses, and is no better than guessing one value for all (rev-vdW-DF2 was 4.0 decades off, too high in 8, and misses). About half of those references are our estimates from the dose that saturates a face, whereas the calculation is for its best site. The 12 chances that H₂ or CH₄ reacts at a collision with a metal were 1.6 decades off, too high in 12, which passes (rev-vdW-DF2 was 1.0 decades off, too high in 10, and passes). The 43 full layers' densities were 27% off, which misses. On metals the outcome was right for 42 of 43 molecules that react on heating, and 18 of 27 that leave whole, which misses. Another 5 of its slowest cases hadn't ended. No rate was checked for a precursor of Mo, Ru or Hf, on a native oxide, or for any precursor on a layer.", "Outside the rates, energies are electronic ones, extrapolated to no smearing, with no zero-point, thermal or entropy terms and no spin–orbit coupling. They hold for this slab and coverage, and the slab's size wasn't varied for this case.", "The layer is one small, perfect patch, and its neighbours' rearranging adds noise to every energy. A molecule beside a gap, a step or an earlier loss may go much sooner. One that has made further bonds to the face or to its neighbours, which this layer leaves out, may go much later.", "These are calculated steps on ideal slabs, and no forecast of whether or where a film grows, even where the methods agree. A rule that we built on such steps called 22 of 50 published cases of selective deposition rightly (44%), where always saying “no selectivity” gets 25."], "binding": {"value": {"quantity": "adsorption energy, which is negative where it binds. With its sign turned it's the barrier to desorption, if none lies in the way of adsorption", "eV": {"r²SCAN+rVV10": -0.39, "optB88-vdW": -0.33, "rev-vdW-DF2": -0.29, "RPBE": 0.09}, "agreement": "The slab's 3 methods with dispersion agree on the sign, and span 0.10 eV, or 26% of r²SCAN+rVV10's value. RPBE, without dispersion, has the opposite sign to r²SCAN+rVV10."}, "held_by": "no bond or hydrogen bond, going by distances", "shortest_distances_Å": {"its H to the face's Cu": 2.73}, "states": {"the surface alone": {"bonded_neighbours_Å": {"Cu99": "9 Cu at 2.49 to 2.52", "Cu108": "9 Cu at 2.47 to 2.54"}, "bader_charges_e": {"Cu99": -0.04, "Cu108": -0.03}, "work_function_eV": 3.48, "d_band_centres_from_the_fermi_level_eV": {"Cu99": -2.69, "Cu108": -2.72}, "dipole_e_Å": 1.21}, "the free molecule": {"bonded_neighbours_Å": {"O193": "H194 0.96, H195 0.96", "H195": "O193 0.96"}, "bader_charges_e": {"O193": -1.13, "H195": 0.57}, "homo_lumo_gap_eV": {"r²SCAN+rVV10": 7.22}}, "the bound molecule": {"bonded_neighbours_Å": {"Cu99": "9 Cu at 2.48 to 2.52", "Cu108": "9 Cu at 2.47 to 2.54", "O193": "H194 0.97, H195 0.97", "H195": "O193 0.97"}, "bader_charges_e": {"Cu99": -0.06, "Cu108": -0.05, "O193": -1.17, "H195": 0.55, "sum over the atoms from the gas": -0.05}, "work_function_eV": 3.65, "dipole_e_Å": 1.07}}, "vibrations": {"method": "r²SCAN+rVV10, harmonic, with imaginary wavenumbers written as negative", "moving_atoms": "H2O", "zero_point_energy_less_the_reactants_eV": 0.04, "wavenumbers_per_cm": [3764, 3642, 1605, 377, 236, 155, 117, 95, 70]}, "positions_Å": "Cu99 9.44 6.29 12.12; Cu108 7.27 7.57 12.10; O193 8.63 6.60 15.33; H194 9.24 5.95 14.96; H195 8.40 7.13 14.55"}, "reactions": [{"sort": "the group's replacement by the co-reactant", "equation": "C₁₂H₂₈NSi* + H₂O → SiMe₂(nOct)(NMe₂) + OH*", "reacting_bonds": {"where_the_path's_search_began": "at a Cu atom bonded to nine Cu, for the first molecule that was tried", "bonds_to_form": ["H194–C152"], "bonds_to_break": ["O193–H194"], "pairs_that_the_search_drew_together": ["O193–Cu108"], "bonds_free_to_break_or_stay": ["C152–Cu88", "C152–Cu89", "C152–Cu107", "N185–Cu85"]}, "outcome": "One saddle was found on the path. The product has a lower form, which a learned potential found and DFT relaxed, and the way to it wasn't calculated.", "doubts": ["Some of these results are doubtful; see the notes after them."], "values": [{"quantity": "barrier, from the bound molecule to the highest saddle", "eV": {"r²SCAN+rVV10": 1.02, "optB88-vdW": 0.94, "rev-vdW-DF2": 0.99, "RPBE": 1.16}, "agreement": "The slab's 3 methods with dispersion span 0.08 eV, or 8% of r²SCAN+rVV10's value."}, {"quantity": "energy of the highest saddle, from the reactants apart", "eV": {"r²SCAN+rVV10": 0.63, "optB88-vdW": 0.62, "rev-vdW-DF2": 0.7, "RPBE": 1.25}, "agreement": "The slab's 3 methods with dispersion agree on the sign, and span 0.08 eV, or 13% of r²SCAN+rVV10's value. RPBE, without dispersion, has the same sign as r²SCAN+rVV10."}, {"quantity": "reaction energy with all the products on the surface, from the reactants apart", "eV": {"r²SCAN+rVV10": -0.69, "optB88-vdW": -0.74, "rev-vdW-DF2": -0.58, "RPBE": -0.32}, "agreement": "The slab's 3 methods with dispersion agree on the sign, and span 0.16 eV, or 23% of r²SCAN+rVV10's value. RPBE, without dispersion, has the same sign as r²SCAN+rVV10."}, {"quantity": "reaction energy with the by-product in the gas, from the reactants apart", "eV": {"r²SCAN+rVV10": 1.01, "optB88-vdW": 1.15, "rev-vdW-DF2": 0.84, "RPBE": -1.78}, "agreement": "The slab's 3 methods with dispersion agree on the sign, and span 0.31 eV, or 31% of r²SCAN+rVV10's value. RPBE, without dispersion, has the opposite sign to r²SCAN+rVV10."}, {"quantity": "the same, with the product in its settled form", "eV": {"r²SCAN+rVV10": 0.88, "optB88-vdW": 1.01, "rev-vdW-DF2": 0.71, "RPBE": -1.85}, "agreement": "The slab's 3 methods with dispersion agree on the sign, and span 0.30 eV, or 34% of r²SCAN+rVV10's value. RPBE, without dispersion, has the opposite sign to r²SCAN+rVV10."}, {"quantity": "desorption energy of the by-product, which includes the surface's relaxation afterwards, with no barrier searched for", "eV": {"r²SCAN+rVV10": 1.7, "optB88-vdW": 1.89, "rev-vdW-DF2": 1.42, "RPBE": -1.47}, "agreement": "The slab's 3 methods with dispersion agree on the sign, and span 0.47 eV, or 28% of r²SCAN+rVV10's value. RPBE, without dispersion, has the opposite sign to r²SCAN+rVV10."}], "states": [{"state": "the path's start", "is": "a minimum", "energy_eV": -0.32, "lengths_Å": {"H194–C152": 3.67, "O193–H194": 0.97, "O193–Cu108": 3.3, "C152–Cu88": 2.32, "C152–Cu89": 2.48, "C152–Cu107": 2.08, "N185–Cu85": 2.25}}, {"state": "the saddle", "is": "a saddle", "energy_eV": 0.63, "lengths_Å": {"H194–C152": 1.39, "O193–H194": 1.25, "O193–Cu108": 1.96, "C152–Cu88": 3.09, "C152–Cu89": 3.11, "C152–Cu107": 2.35, "N185–Cu85": 2.29}, "angles_deg": {"O193–H194–C152": 165, "Cu88–C152–H194": 108, "Cu89–C152–H194": 63, "Cu107–C152–H194": 70}, "imaginary_wavenumber_per_cm": 1303, "bonded_neighbours_Å": {"Cu85": "N185 2.29, 9 Cu at 2.51 to 2.68", "Cu88": "9 Cu at 2.44 to 2.61", "Cu89": "9 Cu at 2.45 to 2.62", "Cu107": "C152 2.35, 9 Cu at 2.54 to 2.64", "Cu108": "O193 1.96, 9 Cu at 2.47 to 2.62", "C152": "H154 1.10, H153 1.11, H194 1.39, Si151 1.84, Cu107 2.35", "N185": "C186 1.47, C184 1.48, Si151 1.80, Cu85 2.29", "O193": "H195 0.96, H194 1.25, Cu108 1.96", "H194": "O193 1.25, C152 1.39"}, "bader_charges_e": {"Cu85": 0.14, "Cu88": -0.02, "Cu89": 0.02, "Cu107": 0.12, "Cu108": 0.2, "C152": -1.17, "N185": -1.42, "O193": -1.17, "H194": 0.46}, "work_function_eV": 3.54, "dipole_e_Å": 1.17}, {"state": "the path's end", "is": "a minimum", "energy_eV": -0.69, "lengths_Å": {"H194–C152": 1.1, "O193–H194": 3.46, "O193–Cu108": 2.01, "C152–Cu88": 3.53, "C152–Cu89": 3.62, "C152–Cu107": 3.48, "N185–Cu85": 2.44}, "bonded_neighbours_Å": {"Cu85": "9 Cu at 2.51 to 2.68", "Cu88": "9 Cu at 2.48 to 2.54", "Cu89": "9 Cu at 2.46 to 2.56", "Cu107": "9 Cu at 2.45 to 2.54", "Cu108": "O193 2.01, 9 Cu at 2.46 to 2.64", "C152": "H153 1.09, H154 1.09, H194 1.10, Si151 1.86", "N185": "C184 1.47, C186 1.47, Si151 1.79", "O193": "H195 0.96, Cu108 2.01, Cu95 2.05, Cu99 2.05", "H194": "C152 1.10"}, "bader_charges_e": {"Cu85": 0.12, "Cu88": -0.04, "Cu89": -0.02, "Cu107": -0.03, "Cu108": 0.18, "C152": -0.78, "N185": -1.43, "O193": -1.21, "H194": 0.01}, "work_function_eV": 3.4, "dipole_e_Å": 1.28, "other_bonds_since_the_reactants": "Cu95–O193 and Cu99–O193 formed"}, {"state": "the surface after the step", "is": "a minimum", "lengths_Å": {"O193–Cu108": 2.0}, "bonded_neighbours_Å": {"Cu85": "9 Cu at 2.49 to 2.52", "Cu88": "9 Cu at 2.49 to 2.53", "Cu89": "9 Cu at 2.47 to 2.56", "Cu107": "9 Cu at 2.46 to 2.54", "Cu108": "O193 2.00, 9 Cu at 2.46 to 2.65", "O193": "H195 0.96, Cu108 2.00, Cu95 2.03, Cu99 2.04"}, "bader_charges_e": {"Cu85": -0.04, "Cu88": -0.04, "Cu89": -0.02, "Cu107": -0.04, "Cu108": 0.18, "O193": -1.22}, "work_function_eV": 3.75, "dipole_e_Å": 0.99, "other_bonds_since_the_reactants": "Cu95–O193 and Cu99–O193 formed"}, {"state": "the leaving gas", "is": "a molecule of SiC₁₂H₂₉N", "lengths_Å": {"H194–C152": 1.09}, "bonded_neighbours_Å": {"C152": "H154 1.09, H153 1.09, H194 1.09, Si151 1.87", "N185": "C184 1.45, C186 1.45, Si151 1.73", "H194": "C152 1.09"}, "bader_charges_e": {"C152": -0.73, "N185": -1.51, "H194": 0.0}, "homo_lumo_gap_eV": {"r²SCAN+rVV10": 4.73}}, {"state": "the settled product", "bonded_neighbours_Å": {"Cu85": "9 Cu at 2.49 to 2.52", "Cu88": "9 Cu at 2.49 to 2.53", "Cu89": "9 Cu at 2.46 to 2.54", "Cu107": "9 Cu at 2.46 to 2.54", "Cu108": "O193 2.00, 9 Cu at 2.45 to 2.70", "O193": "H195 0.96, Cu108 2.00, Cu90 2.01, Cu95 2.03"}, "bader_charges_e": {"Cu85": -0.04, "Cu88": -0.04, "Cu89": -0.03, "Cu107": -0.04, "Cu108": 0.19, "O193": -1.21}, "work_function_eV": 3.72, "dipole_e_Å": 1.01}], "vibrations_at_its_top": {"method": "r²SCAN+rVV10, harmonic, with imaginary wavenumbers written as negative", "moving_atoms": "C12H30NOSi", "zero_point_energy_less_the_reactants_eV": -0.05, "wavenumbers_per_cm": [3764, 3096, 3084, 3082, 3081, 3071, 3066, 3040, 3032, 3027, 3019, 3015, 3012, 3011, 3007, 3004, 3000, 2997, 2984, 2977, 2974, 2967, 2961, 2960, 2953, 2942, 2917, 2911, 2867, 1500, 1499, 1490, 1488, 1484, 1474, 1473, 1469, 1468, 1462, 1456, 1453, 1449, 1447, 1445, 1440, 1418, 1415, 1400, 1398, 1385, 1372, 1368, 1362, 1335, 1325, 1320, 1313, 1277, 1274, 1265, 1262, 1250, 1244, 1231, 1190, 1169, 1163, 1131, 1120, 1104, 1096, 1074, 1066, 1061, 1041, 1028, 1004, 993, 940, 923, 919, 900, 898, 851, 825, 820, 783, 765, 746, 734, 725, 715, 699, 664, 652, 608, 563, 516, 485, 459, 417, 412, 393, 375, 345, 323, 320, 301, 281, 268, 248, 248, 236, 225, 210, 200, 193, 186, 184, 164, 151, 147, 138, 123, 116, 108, 94, 77, 68, 61, 61, 48, 42, 32, -1308]}, "positions_Å": {"the saddle": "Cu85 2.84 5.02 12.40; Cu88 5.08 3.71 12.09; Cu89 7.29 4.96 12.08; Cu107 5.12 6.25 12.32; Cu108 7.30 7.57 12.16; Si151 3.92 5.99 15.43; C152 5.48 5.56 14.54; H153 5.34 4.57 14.07; H154 6.24 5.32 15.30; C155 4.06 5.51 17.24; H156 4.76 6.19 17.73; H157 3.11 5.57 17.77; H158 4.46 4.50 17.37; C159 5.52 14.84 18.70; C160 6.06 14.25 17.41; C161 5.72 12.78 17.22; C162 6.24 12.22 15.90; C163 6.15 10.71 15.76; C164 4.74 10.11 15.78; C165 4.82 8.62 15.46; C166 3.51 7.82 15.41; H167 5.92 14.31 19.57; H168 4.43 14.77 18.74; H169 5.78 15.90 18.80; H170 5.68 14.81 16.55; H171 7.15 14.37 17.38; H172 6.15 12.20 18.06; H173 4.63 12.64 17.28; H174 5.70 12.69 15.07; H175 7.29 12.52 15.78; H176 6.75 10.23 16.55; H177 6.62 10.43 14.80; H178 4.26 10.28 16.75; H179 4.14 10.63 15.02; H180 5.52 8.16 16.17; H181 5.28 8.53 14.47; H182 2.86 8.06 16.26; H183 2.96 8.09 14.50; C184 2.71 3.61 15.09; N185 2.60 5.02 14.68; C186 1.27 5.51 15.08; H187 2.54 3.49 16.17; H188 1.96 3.01 14.55; H189 3.70 3.21 14.84; H190 0.49 4.88 14.64; H191 1.12 6.53 14.73; H192 1.14 5.48 16.17; O193 7.42 7.27 14.10; H194 6.41 6.53 14.18; H195 7.26 8.09 14.58", "the surface after the step": "Cu85 2.89 5.00 12.14; Cu88 5.07 3.76 12.13; Cu89 7.23 4.98 12.11; Cu95 9.42 8.86 12.15; Cu99 9.47 6.22 12.20; Cu107 5.06 6.26 12.13; Cu108 7.16 7.53 12.17; O193 8.65 7.56 13.50; H195 8.48 7.52 14.45"}, "notes_on_the_results": {"doubts": ["In the saddle the molecule comes within 2.3 Å of its periodic image, so the values are those of a crowded layer."]}}], "rates": {"about": "Rates are by transition-state theory, from each named method's energies on r²SCAN+rVV10's structures, with a value for each temperature. The spread is the range of the methods' logarithms. rev-vdW-DF2 and optB88-vdW are close kin, so their agreement shows little. Gases are ideal, with their translation, rigid rotation, symmetry number and spin. Calculated vibrations are r²SCAN+rVV10's harmonic ones, of the whole molecule and of the surface's light atoms that it engages. A small imaginary one counts as real, and any under 50 cm⁻¹ is raised to that. Every site is taken to cover 0.2 nm², to match the calculated one, to ignore its neighbours and to trap each molecule that strikes it while it's empty. Desorption follows from that by detailed balance. “At once” marks a constant over kT/h, about 10¹³ s⁻¹, where this theory fails and no spread is given. A reaction's rate is how fast an unreacted site is converted for good, if that were its only reaction. A layer's group that leaves as a molecule counts as lost only once it's in the gas. The rate includes the wait for a molecule, so it can't exceed the collisions, and methods that all reach that limit may still differ on the barrier. Tunnelling, other conformers and a weakly bound molecule's free gliding are left out, so the spread isn't the whole error. These are single steps on an ideal face, and not rates of growth.", "celsius": [150, 250, 350, 450], "gas_pressure_Pa": 10, "log10_collisions_with_a_site_per_second": [4.8, 4.7, 4.7, 4.7], "the_whole_molecule": {"vibrations": "calculated", "entropy_of_adsorption_J_per_mol_K_at_250_C_and_1_bar": -112, "desorption": {"log10_prefactor_per_second_at_250_C": 14.4, "arrhenius_activation_energy_eV_at_250_C": {"r²SCAN+rVV10": 0.29, "rev-vdW-DF2": 0.19, "optB88-vdW": 0.23}, "log10_rate_constant_per_second": {"r²SCAN+rVV10": [10.9, 11.6, 12.0, 12.3], "rev-vdW-DF2": [12.1, 12.5, 12.8, 13.0], "optB88-vdW": [11.6, 12.2, 12.5, 12.7], "spread": [1.2, 0.9, 0.8, 0.7]}}, "log10_share_of_sites_taken_if_it_did_not_react": {"r²SCAN+rVV10": [-6.1, -6.8, -7.3, -7.6], "rev-vdW-DF2": [-7.3, -7.8, -8.1, -8.3], "optB88-vdW": [-6.8, -7.4, -7.8, -8.1], "spread": [1.2, 1.0, 0.8, 0.7]}}, "reactions": [{"equation": "C₁₂H₂₈NSi* + H₂O → SiMe₂(nOct)(NMe₂) + OH*", "vibrations": "calculated", "over_its_transition_state_from_the_bound_molecule": {"log10_prefactor_per_second_at_250_C": 11.2, "arrhenius_activation_energy_eV_at_250_C": {"r²SCAN+rVV10": 0.9, "rev-vdW-DF2": 0.86, "optB88-vdW": 0.82}, "log10_rate_constant_per_second": {"r²SCAN+rVV10": [0.4, 2.5, 3.9, 4.9], "rev-vdW-DF2": [0.9, 2.8, 4.2, 5.1], "optB88-vdW": [1.4, 3.2, 4.5, 5.4], "spread": [1.0, 0.7, 0.6, 0.5]}}, "log10_reverse_rate_constant_per_second": {"r²SCAN+rVV10": [-2.8, 0.0, 1.8, 3.2], "rev-vdW-DF2": [-2.2, 0.4, 2.2, 3.5], "optB88-vdW": [-3.2, -0.4, 1.5, 2.9], "spread": [1.0, 0.8, 0.7, 0.6]}, "desorption_of_its_by_product": {"log10_prefactor_per_second_at_250_C": 19.5, "arrhenius_activation_energy_eV_at_250_C": {"r²SCAN+rVV10": 1.66, "rev-vdW-DF2": 1.37, "optB88-vdW": 1.85}, "log10_rate_constant_per_second": {"r²SCAN+rVV10": [-0.2, 3.6, 6.1, 7.9], "rev-vdW-DF2": [3.2, 6.3, 8.4, 9.9], "optB88-vdW": [-2.5, 1.8, 4.6, 6.6], "spread": [5.7, 4.5, 3.8, 3.3]}}, "log10_chance_that_a_colliding_molecule_reacts_before_it_leaves": {"r²SCAN+rVV10": [-10.4, -9.1, -8.1, -7.4], "rev-vdW-DF2": [-11.2, -9.7, -8.6, -7.8], "optB88-vdW": [-10.3, -8.9, -8.0, -7.3], "spread": [0.9, 0.8, 0.6, 0.5]}, "log10_rate_per_site_per_second": {"r²SCAN+rVV10": [-5.6, -4.3, -3.4, -2.7], "rev-vdW-DF2": [-6.4, -5.0, -3.9, -3.2], "optB88-vdW": [-5.5, -4.2, -3.3, -2.6], "spread": [0.9, 0.8, 0.6, 0.6]}}]}, "run_times": ["r²SCAN+rVV10 relaxation, with the learned potential PET-MAD choosing the steps, 6 runs (152 to 195 atoms): 314 to 1,437 s each on 16 vCPUs (AMD EPYC, Intel Xeon).", "r²SCAN+rVV10 single point, with a search for lower electronic states, 9 runs (152 to 195 atoms): 1,833 to 5,595 s each on 16 vCPUs (AMD EPYC, Intel Xeon).", "r²SCAN+rVV10 relaxation of a molecule in the DFT code, with the learned potential PET-MAD choosing the steps (3 atoms): 14 s on 8 vCPUs (AMD EPYC).", "r²SCAN+rVV10 single point of a molecule in the DFT code, with a search for lower electronic states (3 atoms): 15 s on 8 vCPUs (AMD EPYC).", "search for the step's paths with the learned potential PET-MAD and D3(BJ) (195 atoms): 3,343 s on 32 vCPUs (AMD EPYC).", "r²SCAN+rVV10 search for saddles and their ends in the DFT code, with the learned potential PET-MAD choosing the steps (195 atoms): 7,438 s on 16 vCPUs (AMD EPYC).", "r²SCAN+rVV10 relaxation of a molecule in the DFT code, with the learned potential PET-MAD choosing the steps (43 atoms): 210 s on 16 vCPUs (Intel Xeon).", "r²SCAN+rVV10 single point of a molecule in the DFT code, with a search for lower electronic states (43 atoms): 45 s on 16 vCPUs (AMD EPYC).", "anneals by molecular dynamics, and relaxations with a learned potential, and not DFT (152 atoms): 42 s on one shared H100.", "rev-vdW-DF2 single point, with a search for lower electronic states, 2 runs (152 to 192 atoms): 756 to 1,391 s each on 16 vCPUs (AMD EPYC, Intel Xeon).", "optB88-vdW single point, with a search for lower electronic states, 2 runs (152 to 192 atoms): 1,145 to 2,643 s each on 16 vCPUs (AMD EPYC, Intel Xeon).", "RPBE single point, with a search for lower electronic states, 2 runs (152 to 192 atoms): 602 to 965 s each on 16 vCPUs (AMD EPYC, Intel Xeon).", "rev-vdW-DF2 single point of a molecule in the DFT code, with a search for lower electronic states (3 atoms): 9 s on 8 vCPUs (AMD EPYC).", "optB88-vdW single point of a molecule in the DFT code, with a search for lower electronic states (3 atoms): 16 s on 8 vCPUs (AMD EPYC).", "RPBE single point of a molecule in the DFT code, with a search for lower electronic states (3 atoms): 6 s on 8 vCPUs (AMD EPYC).", "rev-vdW-DF2 single point of a molecule in the DFT code, with a search for lower electronic states (43 atoms): 29 s on 16 vCPUs (AMD EPYC).", "optB88-vdW single point of a molecule in the DFT code, with a search for lower electronic states (43 atoms): 36 s on 16 vCPUs (AMD EPYC).", "RPBE single point of a molecule in the DFT code, with a search for lower electronic states (43 atoms): 20 s on 16 vCPUs (AMD EPYC).", "rev-vdW-DF2 single points on 4 structures in the DFT code, with a search for lower electronic states (195 atoms): 11,022 s on 16 vCPUs (Intel Xeon).", "optB88-vdW single points on 4 structures in the DFT code, with a search for lower electronic states (195 atoms): 4,302 s on 16 vCPUs (Intel Xeon).", "RPBE single points on 4 structures in the DFT code, with a search for lower electronic states (195 atoms): 8,724 s on 16 vCPUs (Intel Xeon).", "r²SCAN+rVV10 force constants by finite differences in the DFT code, 15 runs (43 to 195 atoms): 1,098 to 12,711 s each on 16 vCPUs (AMD EPYC, Intel Xeon).", "r²SCAN+rVV10 force constants by finite differences in the DFT code (3 atoms): 57 s on 8 vCPUs (AMD EPYC)."]}